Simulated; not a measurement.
{"material": "Fm-3m CoSi₂(110) on P-62m TaN(10-11)", "family": "joints between two conductors", "design": {"substrate": "TaN", "film": "CoSi2", "fit": 1}, "method": "One abrupt interface between two stoichiometric slabs in vacuum, at 0 K, with the film strained to the substrate. Indices are on the axes of each space group's standard setting. Each crystal was relaxed beforehand in r²SCAN+rVV10 in VASP. The learned potential PET-MAD ranked its faces and endings, and with D3 chose the arrangement, and but for magnetic metals and some other magnets set the film's thinning and inner displacements and each slab's far face, which DFT holds as they are. r²SCAN+rVV10 in our DFT code (PAW, 480 eV, dipole correction) relaxed up to 6 Å on each side of the interface, and the same atoms of each slab alone, for up to three pairs of endings. The values are those of the pair with the highest work of separation less the cost of its two cuts, which is the potential's less what the bare slabs gain in DFT.", "check_against_measurements": {"summary": "The works were compared with published values for 30 pairs. The 6 pairs of solid elements, whose values rest on estimated surface energies, were 0.27 J/m² off (root mean square), but the 24 of a metal on a carbide, nitride or boride, mostly measured as liquid drops and then raised by 28% (the median by which the solid metals' calculated surface energies exceed their liquids' measured surface tensions), were 1.3 J/m² too high on average, and their differences hardly beat predicting none (1.15 against 1.26 J/m²). The work functions of 41 faces, nearly all of elements, were 0.31 eV off, and 0.11 eV too low on average. Works between other compounds, and the distance, are unchecked. About a fifth of the library was added after this comparison: most of its magnets, ordered alloys and semimetals, every crystal of over 24 atoms, and those with Pr, Nd or a noble gas.", "properties": {"work of separation": {"bar": "missed, with an error in a change of 1.18 J/m², against a bar of 0.45 and 1.44 for predicting no change", "least_change_taken_as_resolved": "1.45 J/m²"}, "contact potential": {"bar": "missed, with an error in a change of 0.41 eV, against a bar of 0.30 and 0.82 for predicting no change", "least_change_taken_as_resolved": "0.45 eV"}}}, "warnings": ["Nothing tests how far the two crystals would react in time, or whether this interface could be grown. Other faces, endings or oxygen contents can give very different values."], "substrate": {"formula": "TaN", "space_group": "P-62m", "lattice_lengths_A": [5.193, 5.193, 2.905], "face": "(10-11)", "cells_in_the_ending": 1, "outer_planes_before_relaxing": "N, Ta at 0.6 Å, TaN at 1.0 Å, Ta at 1.4 Å", "on_the_relaxed_bare_face": "each element's outermost atom lies at a depth of 0.0 Å for N and 0.6 Å for Ta", "bare_work_function_eV": 4.09}, "film": {"formula": "CoSi2", "space_group": "Fm-3m", "lattice_lengths_A": [5.308, 5.308, 5.308], "face": "(110)", "cells_in_the_ending": 1, "outer_planes_before_relaxing": "CoSi₂, CoSi₂ at 1.9 Å", "on_the_relaxed_bare_face": "each element's outermost atom lies at a depth of 0.0 Å for Co and 0.0 Å for Si", "note": "The lattice lengths are the unstrained crystal's, and the bare levels the strained film's.", "bare_work_function_eV": 4.98}, "fit": "4 cells of CoSi₂(110) on 3 of TaN(10-11), with [1-11] along [1-10-1], in 83.4 Å² and 174 atoms; the film is strained by +3.8% and +0.9% in the plane and −1.7% along its normal", "values": {"work_of_separation_J_per_m2": 3.18, "shortest_distance_across_A": 1.76, "contact_potential_eV": 0.89}, "standard_errors": {}, "definitions": {"work_of_separation_J_per_m2": "The energy to part the interface into two relaxed slabs, with the film still strained.", "shortest_distance_across_A": "The shortest distance between an atom of the substrate and one of the film.", "contact_potential_eV": "The film's work function less the substrate's, on the bare faces that join."}, "search": ["the learned potential PET-MAD, with D3's dispersion, relaxed 32 placings, and has a work of separation of 3.17 J/m² for this one", "TaN ends, before relaxing and in one cell of its face, in N, Ta at 0.6 Å, TaN at 1.0 Å, Ta at 1.4 Å", "CoSi₂ ends, before relaxing and in one cell of its face, in CoSi₂, CoSi₂ at 1.9 Å"], "other_endings": [], "bonding": "shortest distance across 1.76 Å (Si–N, the film's atom first); contacts within 1.17 times their covalent radii and 0.7 Å of both atoms' shortest: Si–N 3.6 per nm² at 1.76–1.93 Å, Co–N 1.2 per nm² at 2.05 Å, Co–Ta 7.2 per nm² at 2.42–3.00 Å, Si–Ta 10.8 per nm² at 2.52–3.10 Å", "structure": {"cell_A": [[7.789, 5.354, 0.0], [-7.789, 5.354, 0.0], [0.0, 0.0, 38.4]], "symbols": "N Ta Ta N Ta N N Ta Ta N Ta N N Ta Ta N Ta N N Ta Ta N Ta N N Ta Ta N Ta N N Ta Ta N Ta N N Ta Ta N Ta N N Ta Ta N Ta N N Ta Ta N Ta N N Ta Ta N Ta N N Ta Ta N Ta N N Ta Ta N Ta N N Ta Ta N Ta N N Ta Ta N Ta N N Ta Ta N Ta N Co Si Si Co Si Si Co Si Si Co Si Si Co Si Si Co Si Si Co Si Si Co Si Si Co Si Si Co Si Si Co Si Si Co Si Si Co Si Si Co Si Si Co Si Si Co Si Si Co Si Si Co Si Si Co Si Si Co Si Si Co Si Si Co Si Si Co Si Si Co Si Si Co Si Si Co Si Si Co Si Si Co Si Si", "substrate_atoms": 90, "positions_from_the_learned_potential_A": [[-4.22, 4.71, 7.21], [2.64, 8.43, 7.8], [-0.0, 6.19, 8.09], [-2.0, 6.37, 7.99], [0.02, 9.72, 8.46], [0.99, 7.75, 9.01], [-4.18, 3.25, 9.58], [2.59, 6.77, 10.11], [-5.2, 4.75, 10.5], [0.56, 10.08, 10.51], [0.0, 8.03, 10.91], [1.01, 6.21, 11.47], [-1.58, 7.04, 12.0], [-0.0, 10.55, 12.55], [2.6, 8.51, 12.96], [0.56, 8.51, 12.96], [-0.0, 6.47, 13.36], [-4.18, 4.63, 13.9], [-1.61, 5.47, 14.44], [-0.0, 8.97, 15.02], [2.58, 6.94, 15.42], [0.57, 6.94, 15.42], [-5.19, 4.86, 15.81], [-4.18, 3.04, 16.36], [0.99, 9.22, 16.95], [-0.04, 7.35, 17.54], [-2.64, 5.39, 17.97], [-4.61, 5.34, 17.77], [2.61, 8.68, 18.31], [-1.71, 7.03, 18.88], [6.16, 4.71, 7.21], [-2.56, 8.43, 7.8], [-5.2, 6.19, 8.09], [0.6, 1.02, 7.99], [2.62, 4.36, 8.46], [-4.2, 7.75, 9.01], [-1.59, 8.6, 9.58], [-2.6, 6.77, 10.11], [5.18, 4.75, 10.5], [3.16, 4.73, 10.51], [2.6, 2.68, 10.91], [-4.18, 6.21, 11.47], [1.01, 1.68, 12.0], [2.6, 5.2, 12.55], [-2.6, 8.51, 12.96], [3.15, 3.15, 12.96], [-5.19, 6.46, 13.37], [6.21, 4.63, 13.9], [-6.78, 5.44, 14.45], [2.59, 3.64, 15.0], [-2.6, 6.95, 15.41], [-4.62, 6.94, 15.4], [5.19, 4.9, 15.78], [-1.58, 8.41, 16.34], [3.51, 3.99, 16.9], [2.58, 1.99, 17.43], [-0.03, 10.69, 17.92], [5.8, 5.37, 17.75], [-2.71, 8.72, 18.14], [0.98, 1.56, 18.67], [0.97, 4.71, 7.21], [0.04, 3.07, 7.8], [5.19, 6.19, 8.09], [3.2, 6.37, 7.99], [-2.57, 4.36, 8.46], [-1.61, 2.4, 9.01], [1.01, 3.25, 9.58], [-0.0, 1.42, 10.11], [-0.01, 4.75, 10.5], [-2.04, 4.73, 10.51], [-2.59, 2.68, 10.91], [6.21, 6.21, 11.47], [3.61, 7.04, 12.0], [-2.6, 5.2, 12.55], [0.0, 3.15, 12.96], [-2.04, 3.15, 12.96], [5.19, 6.47, 13.36], [1.01, 4.64, 13.89], [3.59, 5.48, 14.45], [-2.61, 3.63, 15.0], [0.0, 1.58, 15.38], [-2.02, 1.59, 15.38], [-0.02, 4.9, 15.76], [1.02, 3.05, 16.3], [-1.63, 3.93, 16.89], [-2.57, 2.02, 17.43], [2.51, 5.4, 18.04], [0.51, 5.35, 17.72], [-0.01, 3.34, 18.13], [3.74, 6.89, 18.79], [2.86, 8.59, 31.19], [0.92, 9.81, 31.15], [0.91, 2.02, 31.15], [-6.87, 5.91, 29.42], [-4.93, 7.22, 29.41], [-4.92, 4.61, 29.41], [2.86, 8.59, 27.58], [0.92, 9.89, 27.56], [0.92, 1.94, 27.56], [-6.87, 5.91, 25.74], [-4.93, 7.21, 25.74], [-4.93, 4.61, 25.74], [2.86, 8.58, 23.79], [0.9, 9.9, 23.93], [0.9, 1.94, 23.91], [-6.9, 5.94, 22.03], [-4.93, 7.31, 22.06], [-4.9, 4.89, 22.28], [2.78, 8.68, 20.81], [0.87, 9.81, 20.3], [0.92, 1.99, 20.36], [-1.03, 3.24, 31.19], [-2.98, 4.46, 31.15], [-2.98, 7.37, 31.15], [-2.98, 5.91, 29.42], [-1.03, 7.22, 29.41], [-1.03, 4.61, 29.41], [-1.03, 3.23, 27.58], [-2.98, 4.53, 27.56], [-2.98, 7.29, 27.56], [-2.98, 5.91, 25.74], [-1.03, 7.21, 25.74], [-1.03, 4.61, 25.74], [-1.05, 3.23, 23.9], [-2.96, 4.53, 23.94], [-2.97, 7.34, 23.96], [-2.95, 6.0, 22.14], [-0.98, 7.21, 22.08], [-1.07, 4.6, 22.07], [-1.21, 3.26, 20.22], [-3.11, 4.49, 20.4], [-2.99, 7.13, 20.28], [-1.03, 8.59, 31.19], [4.81, 4.46, 31.15], [4.81, 7.37, 31.15], [4.81, 5.91, 29.42], [-1.03, 1.86, 29.41], [-1.03, 9.97, 29.41], [-1.03, 8.59, 27.58], [4.81, 4.53, 27.56], [4.81, 7.29, 27.56], [4.81, 5.91, 25.74], [-1.03, 1.86, 25.74], [-1.03, 9.97, 25.74], [-1.0, 8.59, 23.89], [4.82, 4.52, 23.93], [4.83, 7.26, 23.9], [4.85, 5.84, 22.03], [-1.07, 1.86, 22.05], [-0.99, 9.89, 22.04], [-0.99, 8.44, 20.12], [4.85, 4.44, 20.39], [4.61, 7.31, 20.3], [2.86, 3.24, 31.19], [0.92, 4.46, 31.15], [0.91, 7.37, 31.15], [0.92, 5.91, 29.42], [2.86, 7.22, 29.41], [2.86, 4.61, 29.41], [2.86, 3.23, 27.58], [0.92, 4.53, 27.56], [0.92, 7.29, 27.56], [0.92, 5.91, 25.74], [2.86, 7.21, 25.74], [2.86, 4.61, 25.74], [2.85, 3.24, 23.9], [0.9, 4.52, 23.92], [0.91, 7.26, 23.91], [0.92, 5.84, 22.02], [2.88, 6.99, 22.19], [2.88, 4.51, 22.06], [2.98, 3.22, 20.1], [1.01, 4.49, 20.31], [1.02, 7.32, 20.21]], "relaxed_positions_A": [[-4.22, 4.71, 7.21], [2.64, 8.43, 7.8], [-0.0, 6.19, 8.09], [-2.0, 6.37, 7.99], [0.02, 9.72, 8.46], [0.99, 7.75, 9.01], [-4.18, 3.25, 9.58], [2.59, 6.77, 10.11], [-5.2, 4.75, 10.5], [0.56, 10.08, 10.51], [0.0, 8.03, 10.91], [1.01, 6.21, 11.47], [-1.58, 7.04, 12.0], [0.0, 10.55, 12.55], [2.6, 8.51, 12.96], [0.56, 8.51, 12.96], [-0.0, 6.46, 13.36], [-4.17, 4.63, 13.9], [-1.59, 5.46, 14.44], [-0.0, 8.96, 15.02], [2.6, 6.95, 15.42], [0.56, 6.93, 15.41], [-5.18, 4.86, 15.81], [-4.16, 3.06, 16.36], [0.99, 9.19, 16.94], [-0.03, 7.34, 17.52], [-2.64, 5.38, 17.93], [-4.66, 5.34, 17.75], [2.61, 8.7, 18.31], [-1.68, 7.0, 18.83], [6.16, 4.71, 7.21], [-2.56, 8.43, 7.8], [-5.2, 6.19, 8.09], [0.6, 1.02, 7.99], [2.62, 4.36, 8.46], [-4.2, 7.75, 9.01], [-1.59, 8.6, 9.58], [-2.6, 6.77, 10.11], [5.18, 4.75, 10.5], [3.16, 4.73, 10.51], [2.6, 2.68, 10.91], [-4.18, 6.21, 11.47], [1.01, 1.68, 12.0], [2.6, 5.2, 12.55], [-2.6, 8.51, 12.96], [3.15, 3.15, 12.96], [-5.2, 6.45, 13.37], [6.21, 4.63, 13.91], [-6.77, 5.44, 14.44], [2.59, 3.63, 14.99], [-2.6, 6.94, 15.39], [-4.63, 6.92, 15.39], [5.19, 4.9, 15.79], [-1.57, 8.41, 16.34], [3.54, 3.94, 16.86], [2.59, 1.98, 17.44], [-0.03, 10.7, 17.85], [5.78, 5.38, 17.72], [-2.68, 8.71, 18.15], [1.01, 1.56, 18.68], [0.97, 4.71, 7.21], [0.04, 3.07, 7.8], [5.19, 6.19, 8.09], [3.2, 6.37, 7.99], [-2.57, 4.36, 8.46], [-1.61, 2.4, 9.01], [1.01, 3.25, 9.58], [-0.0, 1.42, 10.11], [-0.01, 4.75, 10.5], [-2.04, 4.73, 10.51], [-2.59, 2.68, 10.91], [6.21, 6.21, 11.47], [3.61, 7.04, 12.0], [-2.6, 5.2, 12.55], [0.0, 3.15, 12.96], [-2.04, 3.15, 12.96], [5.19, 6.46, 13.36], [1.02, 4.64, 13.9], [3.6, 5.47, 14.44], [-2.6, 3.62, 15.0], [0.01, 1.58, 15.38], [-2.03, 1.58, 15.38], [0.01, 4.89, 15.78], [1.04, 3.05, 16.31], [-1.6, 3.91, 16.88], [-2.56, 2.03, 17.44], [2.59, 5.42, 17.95], [0.56, 5.35, 17.73], [-0.0, 3.34, 18.16], [3.75, 6.92, 18.8], [2.85, 8.6, 31.27], [0.91, 9.82, 31.22], [0.91, 2.02, 31.23], [-6.88, 5.92, 29.49], [-4.93, 7.22, 29.49], [-4.93, 4.62, 29.49], [2.85, 8.59, 27.65], [0.91, 9.89, 27.64], [0.91, 1.95, 27.63], [-6.88, 5.92, 25.81], [-4.93, 7.22, 25.81], [-4.93, 4.62, 25.81], [2.85, 8.59, 23.87], [0.88, 9.93, 23.96], [0.89, 1.92, 23.95], [-6.91, 5.95, 22.05], [-4.93, 7.33, 22.05], [-4.9, 4.87, 22.3], [2.77, 8.68, 20.82], [0.85, 9.83, 20.29], [0.88, 1.98, 20.37], [-1.04, 3.24, 31.27], [-2.99, 4.46, 31.22], [-2.99, 7.38, 31.23], [-2.98, 5.92, 29.49], [-1.04, 7.22, 29.49], [-1.04, 4.62, 29.49], [-1.04, 3.24, 27.65], [-2.99, 4.54, 27.64], [-2.99, 7.3, 27.63], [-2.98, 5.92, 25.81], [-1.04, 7.22, 25.81], [-1.04, 4.62, 25.81], [-1.05, 3.23, 23.96], [-2.96, 4.57, 23.97], [-2.97, 7.31, 23.99], [-2.97, 6.02, 22.13], [-1.0, 7.23, 22.1], [-1.11, 4.59, 22.11], [-1.22, 3.25, 20.25], [-3.14, 4.49, 20.35], [-3.05, 7.04, 20.19], [-1.04, 8.6, 31.27], [4.8, 4.46, 31.22], [4.8, 7.38, 31.23], [4.8, 5.92, 29.49], [-1.04, 1.87, 29.49], [-1.04, 9.97, 29.49], [-1.04, 8.59, 27.65], [4.8, 4.54, 27.64], [4.8, 7.3, 27.63], [4.8, 5.92, 25.81], [-1.04, 1.86, 25.81], [-1.04, 9.97, 25.81], [-1.01, 8.6, 23.94], [4.82, 4.55, 23.97], [4.82, 7.24, 23.94], [4.83, 5.83, 22.04], [-1.09, 1.88, 22.1], [-1.0, 9.88, 22.05], [-1.01, 8.45, 20.12], [4.83, 4.45, 20.4], [4.62, 7.32, 20.35], [2.85, 3.24, 31.27], [0.91, 4.46, 31.22], [0.91, 7.38, 31.23], [0.91, 5.92, 29.49], [2.86, 7.22, 29.49], [2.86, 4.62, 29.49], [2.85, 3.24, 27.65], [0.91, 4.54, 27.64], [0.91, 7.3, 27.63], [0.91, 5.92, 25.81], [2.86, 7.22, 25.81], [2.86, 4.62, 25.81], [2.84, 3.24, 23.96], [0.89, 4.53, 23.98], [0.89, 7.25, 23.95], [0.89, 5.83, 22.09], [2.85, 7.02, 22.24], [2.86, 4.51, 22.08], [2.92, 3.28, 20.04], [0.96, 4.52, 20.36], [1.0, 7.31, 20.27]], "largest_force_eV_per_A": 0.059}, "run_times": ["structure search with the learned potential PET-MAD and D3 (174 atoms): 248 s on 16 vCPUs (AMD EPYC).", "r²SCAN+rVV10 relaxation of a slab in our DFT code, 3 runs (84 to 174 atoms): 97 to 456 s each on 16 vCPUs (Intel Xeon).", "r²SCAN+rVV10 single point of a slab in our DFT code, 3 runs (84 to 174 atoms): 44 to 414 s each on 16 vCPUs (AMD EPYC, Intel Xeon)."]}